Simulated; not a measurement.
{"formula": "InSnVF6", "space_group": "P1", "property": "magnetic ordering temperature, exchange couplings and magnons", "method": {"name": "r²SCAN+U+rVV10 (U = 1 eV on V) fit to collinear orders' energies, with a classical Monte Carlo", "program": "The DFT code and UppASD 6.0.2", "known_error": "On oxides and fluorides with a U it was mostly too low, and came within a quarter of the measured ordering temperature for 7 of 9 in our first test but only 1 of 11 in a second, where it gave 0.1 to 2 times the measured one, and it was far too high for a ferromagnetic iodide."}, "notes": ["These values belong to the calculated collinear order, which may well not be the real one, and another order would have others.", "The couplings are from the energies of collinear orders, with the relaxed crystal held. 20 runs were made, in cells of up to 36 atoms. The k-meshes have 18 to 36 points.", "The Curie–Weiss temperature is much rougher than an ordering temperature, and can have the wrong sign where couplings compete.", "With the same couplings, quantum spins S would have mean-field and Curie–Weiss temperatures (S + 1)/S times as large as these classical ones.", "With a U the couplings and magnons may still be too strong. Classical spins order too low, which can hide that in the temperature.", "The values leave out spin–orbit coupling.", "The remaining notes are on the crystal's structure and ground state.", "In our tests on five chlorides and bromides, the gap in r²SCAN with a U was up to 1.5 eV too narrow. We have tested no fluoride, whose gap may be several eV too narrow.", "r²SCAN+U+rVV10 can choose the wrong magnetic order, or give one to a crystal that really has none."], "caution": "Some of these results are doubtful; see the notes after them.", "structure": {"cell": {"a": 4.821, "b": 5.713, "c": 5.623, "alpha": 114.36, "beta": 88.95, "gamma": 91.22}, "sites": [["In", "1a", 0, 0, 0], ["Sn", "1a", 0.4684, 0.331, 0.6518], ["V", "1a", 0.5683, 0.6702, 0.3449], ["F", "1a", 0.2888, 0.8154, 0.2246], ["F", "1a", 0.3854, 0.7736, 0.6814], ["F", "1a", 0.3785, 0.3293, 0.2545], ["F", "1a", 0.7585, 0.0163, 0.4694], ["F", "1a", 0.7595, 0.5447, 0.016], ["F", "1a", 0.808, 0.5083, 0.514]], "relaxed_in": "r²SCAN+U+rVV10 (U = 1 eV on V)", "starting_structure": "a calculated one from the Alexandria database"}, "values": {"curie_temperature_K": null}, "ground_state": {"method": "r²SCAN+U+rVV10", "program": "dft", "energy_above_hull_meV_per_atom": 80, "magnetic_order": "ferromagnetic", "kind_of_order_is_decided_in_this_method": false}, "notes_on_the_results": {"notes": ["The fit is too poor for any of the figures below to be given as a value. Such a misfit comes from couplings of more than two spins, from orbitals that are filled differently in different orders, or from longer couplings than could be fitted.", "They are fitted to E = −Σ J e·e over pairs of unit vectors, so a positive J favours parallel spins. There are 7 couplings, out to 7.5 Å, which take in those of longer bonds. Of the couplings, 3 are too small to tell from none, and taken as none. The fit misses the energies by 0.01 meV per spin, where those energies span 0.13 meV per spin. The spins are V 2.0 μB, by the orders' net moments.", "The chief couplings in meV, each with the first atom's number of such neighbours: V–V +0.02 (2 at 4.82 Å), +0.01 (2 at 5.62 Å), −0.03 (2 at 5.71 Å), −0.02 (2 at 6.14 Å).", "All of one atom's couplings add up to: V −0.03 meV.", "Cooled in UppASD, the model ends in another collinear order, 0.09 meV per spin below this order. In that state the V–V pairs at 5.71 Å that are parallel in this order have a mean cosine of −1.00, and the V–V pairs at 6.14 Å that are parallel in this order have a mean cosine of −1.00.", "In a classical Monte Carlo (UppASD) the cooled state orders at 0.44 K, against 0.60 K in mean field. That state isn't the collinear order that was calculated. The Curie–Weiss temperature is −0.12 K.", "The remaining notes are on the crystal's structure and ground state.", "The crystal's relaxation moved far from the starting structure.", "The magnetic order is undecided, since the lowest states are too close to rank with confidence.", "The gap depends on the order: in r²SCAN+U+rVV10 and on the same k-points, another state, with opposed spins and no net moment, has a gap that is 0.08 eV wider."]}, "run_times": {"this_property": ["r²SCAN+U+rVV10 single point, 20 runs (spin-polarised): from 9 s (18 atoms, 32 k-points) to 31 s (36 atoms, 18 k-points) on 16 vCPUs (AMD EPYC), summing to 5.8 min.", "UppASD, classical Heisenberg Monte Carlo temperature scan with the model's ground state (1 spin and 4 couplings per cell, supercells of some thousands of spins): 19 s on 16 vCPUs (Intel Xeon).", "Together these used 98 vCPU-minutes."]}}